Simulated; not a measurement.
{"formula": "Rh3InAl2", "space_group": "P4/mmm", "property": "optical response and colour of a metal", "method": {"name": "r²SCAN", "program": "dft", "known_error": "In our tests on 21 metals, its reflectance near 633 nm missed the measured one by 4 percentage points in the median, but by 19 to 28 in copper, TiN and AuAl₂, and in an earlier test by 38 in VN."}, "notes": ["The spectrum is that of independent particles, without local fields or spin–orbit coupling. The free electrons' damping isn't calculated, but taken as 0.1 eV. The transitions between bands are smeared by 0.1 eV, and their lifetimes, which would smooth peaks and dips, are left out.", "A reflectance is a flat surface's at normal incidence, and the colour is that of its mirror reflection in daylight. They and ε are means over polarisations. The film is free-standing and has that mean ε, and the sunlight is AM1.5G. The sphere is far smaller than the wavelength, and a value for a range is a mean over photon energy.", "The lowest plasmon is taken as the first energy at which ε₁ rises through zero with an ε₂ under 2, or under 5 if that zero is sharp. The strongest peak of energy loss can lie far higher. Over 8 eV ε₁ often grazes zero, so the plasmon can be many eV wide, and another zero could have counted. Its energy hasn't been tested against measurement."], "structure": {"cell": {"a": 2.979, "c": 9.674}, "sites": [["Rh", "1a", 0, 0, 0], ["Rh", "2g", 0, 0, 0.3061], ["In", "1d", 0.5, 0.5, 0.5], ["Al", "2h", 0.5, 0.5, 0.1567]], "relaxed_in": "r²SCAN", "starting_structure": "a calculated one from the Alexandria database"}, "values": {"unscreened_plasma_energy_of_free_electrons_eV": 5.06, "least_unscreened_plasma_energy_over_polarisations_eV": 4.87, "polarisation_of_plasmon_and_onset": "none, as they are those of the mean ε", "lowest_plasmon_eV": 19.27, "interband_onset_eV": null, "reflectance_percent": {"450 nm": 46, "550 nm": 50, "633 nm": 51, "650 nm": 51}, "permittivity_at_633_nm": {"ε1": 0.47, "ε2": 17}, "interband_ε2": {"0.5 eV": 21, "0.75 eV": 23, "1 eV": 24, "1.25 eV": 22, "1.5 eV": 18, "2 eV": 16, "3 eV": 11, "5 eV": 5.7}, "colour_CIELAB": {"L*": 76, "a*": 0, "b*": 3, "C*": 3}, "sunlight_absorbed_by_an_opaque_piece_percent": 45, "daylight_through_a_10_nm_film_percent": 29, "width_of_hyperbolic_range_eV": 0.0, "absorption_of_a_small_sphere_in_water_um2_per_um3": {"400 to 700 nm": 18, "700 to 1350 nm": 6.5}, "mean_interband_ε2_from_800_to_2500_nm": 22}, "ground_state": {"method": "r²SCAN", "program": "dft", "energy_above_hull_meV_per_atom": 12, "magnetic_order": "none"}, "notes_on_the_results": {"notes": ["The free electrons' plasma energy is 5.06 eV (4.9 across c and 5.4 along c). The mean ε₁ first rises through zero at 1.63 eV, but with an ε₂ of 18 that is too damped to count as a plasmon. The lowest zero that is sharp, or has little loss, is the plasmon at 19.27 eV.", "Up to 8 eV, the mean ε₂ of the transitions between bands has a local peak of 24 at 1.0 eV. It is already over 1 at 0.3 eV, the lowest energy that is looked at, so no onset is given. A clear window, in which it stays under 1 just above the plasmon, is looked for only where the plasmon lies under 5 eV.", "At 633 nm, by axis, ε is 3.0 + 16i across c and −4.7 + 18i along c. Depending on the polarisation, it reflects 48% across c and 57% along c, a contrast of 10 points by the unrounded values.", "The absorption of a small sphere of it in water has no strong, clear peak between 0.5 and 5 eV, but rises to 45 μm² per μm³ by 5 eV. The sphere's plasmon needs ε₁ near −3.5 and a small ε₂.", "From 0.98 eV to 3.47 eV, ε₁ is negative for one polarisation and positive for another, and that is the widest of several such stretches. But to count as hyperbolic it has to be larger in size than ε₂ in both, and no such range is 0.05 eV wide. Within that stretch it comes nearest at 1.98 eV, where ε is 3.0 + 16i across c and −4.7 + 17i along c."]}, "run_times": {"this_property": ["r²SCAN single point with independent-particle optics (6 atoms, 726 k-points, 363-point k-mesh for the optics, 79 bands, k·p interpolation between the k-points): 55 s on 4 vCPUs (AMD EPYC)."]}}